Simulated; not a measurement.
{"formula": "CaIrF6", "space_group": "C2/m", "property": "magnetic ordering temperature, exchange couplings and magnons", "method": {"name": "r²SCAN fit to collinear orders' energies, with a classical Monte Carlo", "program": "The DFT code and UppASD 6.0.2", "known_error": "On insulators in our tests, it came within a quarter of the measured ordering temperature for 8 of 17, and was mostly too high."}, "notes": ["These values belong to the calculated collinear order, which may well not be the real one, and another order would have others.", "The couplings are from the energies of collinear orders, with the relaxed crystal held. 18 runs were made, in cells of up to 32 atoms. The k-meshes have 36 to 75 points.", "The model leaves out anisotropy, which can hold a collinear order against a small gain.", "The Curie–Weiss temperature is much rougher than an ordering temperature, and can have the wrong sign where couplings compete.", "A coupling's neighbours are the number of such pairs that an atom of its first site has, on average.", "With the same couplings, quantum spins S would have mean-field and Curie–Weiss temperatures (S + 1)/S times as large as these classical ones.", "The values leave out spin–orbit coupling.", "The remaining notes are on the crystal's structure and ground state.", "The magnetic orders were compared without spin–orbit coupling, which is strong on Ir, and can change which is lowest.", "r²SCAN can choose the wrong magnetic order, or give one to a crystal that really has none."], "caution": "Some of these results are doubtful; see the notes after them.", "values": {"neel_temperature_K": 1.7, "mean_field_temperature_K": 4.9, "curie_weiss_temperature_K": -4.3, "model_keeps_the_order": false, "magnon_bandwidth_meV": null, "mean_spins_with_what_they_induce_μB": {"Ir": 1.0}, "chief_couplings": [{"pair": "Ir–Ir", "distance_Å": 5.65, "neighbours": 2, "spins": "opposed", "J_meV": -0.1}, {"pair": "Ir–Ir", "distance_Å": 5.68, "neighbours": 4, "spins": "half opposed", "J_meV": 0.04}, {"pair": "Ir–Ir", "distance_Å": 5.74, "neighbours": 4, "spins": "half opposed", "J_meV": 0.01}, {"pair": "Ir–Ir", "distance_Å": 5.89, "neighbours": 2, "spins": "opposed", "J_meV": -0.53}, {"pair": "Ir–Ir", "distance_Å": 7.98, "neighbours": 2, "spins": "parallel", "J_meV": 0.0}, {"pair": "Ir–Ir", "distance_Å": 8.16, "neighbours": 4, "spins": "parallel", "J_meV": 0.0}]}, "structure": {"cell": {"a": 9.845, "b": 5.891, "c": 5.648, "beta": 125.88}, "sites": [["Ca", "2a", 0, 0, 0], ["Ir", "2d", 0, 0.5, 0.5], ["F", "4i", 0.2676, 0, 0.384], ["F", "8j", 0.0586, 0.2692, 0.7855]], "relaxed_in": "r²SCAN", "starting_structure": "a calculated one from the Alexandria database"}, "ground_state": {"method": "r²SCAN", "program": "dft", "energy_above_hull_meV_per_atom": 6, "magnetic_order": "antiferromagnetic"}, "notes_on_the_results": {"notes": ["They are fitted to E = −Σ J e·e over pairs of unit vectors, so a positive J favours parallel spins. There are 6 couplings, out to 8.2 Å, which take in those of longer bonds. The fit misses the energies by 0.00 meV per spin, where those energies span 1.4 meV per spin.", "All of one atom's couplings add up to: Ir +1.26 meV. In such a sum each counts as positive where it favours this order. In the model, parallel spins lie 1.2 meV per spin above this order, with the structure held.", "Cooled in UppASD, the model ends in a spiral or canted state, under 0.01 meV per spin below this order. That gain is 0.2% of the cooled state's energy. In that state the Ir–Ir pairs at 5.68 Å that are opposed in this order have a mean cosine of 0.00, and the Ir–Ir pairs at 5.68 Å that are parallel in this order have a mean cosine of 0.00.", "In a classical Monte Carlo (UppASD) the cooled state orders at 1.7 K, against 4.9 K in mean field. That state isn't the collinear order that was calculated, but is nearly level with it and has no net moment either, so its temperatures are taken for the crystal's. In one direction its order has next to no stiffness, since its layers or chains are hardly coupled or since couplings cancel, and a lone layer or chain of such spins never quite orders. So the Monte Carlo's figure is only an estimate: the temperature at which the order spreads across the finite sample that was simulated, or across one of its layers. Whether and where the real crystal orders would depend on its anisotropy and on quantum fluctuations, which are left out.", "The remaining notes are on the crystal's structure and ground state.", "The crystal's relaxation moved far from the starting structure.", "The crystal lies 6 meV per atom above another structure of this formula, one built by analogy with a form of CaRhF₆, in space group R-3.", "Without a U, the gap in r²SCAN of a compound with moments on an open d shell can be several times too narrow."]}, "run_times": {"this_property": ["r²SCAN single point, 18 runs (spin-polarised): from 8 s (16 atoms, 72 k-points) to 22 s (32 atoms, 36 k-points) on 16 vCPUs, summing to 4.2 min.", "UppASD, classical Heisenberg Monte Carlo temperature scan with the model's ground state and spin waves (2 spins and 18 couplings per cell, supercells of some thousands of spins): 40 s on 16 vCPUs (AMD EPYC).", "Together these used 79 vCPU-minutes."]}}